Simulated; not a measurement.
{"formula": "ZnFeF4", "space_group": "Cmmm", "property": "relaxed structure and formation energy", "method": {"name": "r²SCAN+U (U = 2.5 eV on Fe)", "program": "dft", "known_error": "On oxides and halides with a U in our tests, it missed measured formation enthalpies by 0.03 eV per atom and volumes by 1% on average. Its competing phases and elements may have used any of our builds. Put on one zero, their energies agreed within 0.13 meV per atom in nine of ten, but about one magnetic run in fifty ended in another state."}, "notes": ["A learned potential took the relaxation's first steps, and DFT finished it. No distortion of lower symmetry was looked for, except any that an order of spins or orbitals brings, so the crystal may be unstable against one.", "The hull is built from a list of measured and predicted phases of these elements, in the same method. Most of those were relaxed by a learned potential and then loosely by DFT, which in a few left the potential's cell as it was.", "The energies of the metals with a U, and of O₂, F₂ and Cl₂, each have a shift that is fitted to measured formation enthalpies.", "In our tests on fluorides of Cr and Co, the method favoured the metal's higher valence by about 0.2 eV per metal atom, which bears on the energy above the hull.", "A label such as F1 counts that element's sites, in the structure's order.", "The formation energy is relative to hcp Zn, Fe's fitted energy and F₂'s fitted energy.", "Its gap is called direct or indirect in the zone of the magnetic cell, which is twice as large as the crystal's primitive cell and folds its bands.", "In our tests on five chlorides and bromides, the gap in r²SCAN with a U was up to 1.5 eV too narrow. We have tested no fluoride, whose gap may be several eV too narrow.", "r²SCAN+U can choose the wrong magnetic order, or give one to a crystal that really has none."], "caution": "Some of these results are doubtful; see the notes after them.", "structure": {"cell": {"a": 6.653, "b": 6.655, "c": 3.219}, "sites": [["Zn", "2a", 0, 0, 0], ["Fe", "2c", 0.5, 0, 0.5], ["F", "4g", 0.2972, 0, 0], ["F", "4j", 0, 0.1962, 0.5]], "relaxed_in": "r²SCAN+U (U = 2.5 eV on Fe)", "before_relaxation": {"source": "a calculated one from the Alexandria database", "space_group": "Cmmm", "cell": {"a": 6.776, "b": 6.788, "c": 3.252}, "sites": [["Zn", "2a", 0, 0, 0], ["Fe", "2c", 0.5, 0, 0.5], ["F", "4g", 0.2987, 0, 0], ["F", "4j", 0, 0.1967, 0.5]]}}, "values": {"formation_energy_eV_per_atom": -2.564, "energy_above_hull_meV_per_atom": 7, "band_gap_eV": 2.17, "gap_is_direct": false, "least_direct_gap_eV": 2.47, "density_g_per_cm3": 4.6, "volume_Å3_per_atom": 11.88, "magnetic_order": "antiferromagnetic", "kind_of_order_is_decided_in_this_method": true, "net_moment_μB_per_formula_unit": 0.0, "dimensions_of_bonding": 3, "is_polar": false, "nearest_neighbours_Å": {"Zn–F": 1.98, "Fe–F": 2.02}, "neighbours": {"Zn": "6 F (2 at 1.98 and 4 at 2.07 Å) [ZnF₆ octahedron, angles 78 to 102°]", "Fe": "6 F (2 at 2.02 and 4 at 2.10 Å) [FeF₆ octahedron, angles 80 to 100°]", "F1": "1 Zn at 1.98 Å and 2 Fe at 2.10 Å", "F2": "1 Fe at 2.02 Å and 2 Zn at 2.07 Å"}, "shortest_distances_of_other_pairs_Å": {"Zn–Zn": 3.22, "Fe–Fe": 3.22, "Zn–Fe": 3.7}, "lowest_mixture_of_other_formulas": [{"formula": "FeF2", "space_group": "P4_2/mnm", "share_of_atoms": 0.5, "formation_energy_eV_per_atom": -2.537, "structure_is_from": "the Materials Project"}, {"formula": "ZnF2", "space_group": "P4_2/mnm", "share_of_atoms": 0.5, "formation_energy_eV_per_atom": -2.605, "structure_is_from": "the Materials Project"}], "energy_above_that_mixture_meV_per_atom": 7}, "notes_on_the_results": {"notes": ["Through its 6 F, Zn shares edges with 2 Zn, and corners with 8 Fe. Through its 6 F, Fe shares edges with 2 Fe, and corners with 8 Zn.", "Learned potentials relaxed some other structures of this formula and put them higher, and DFT didn't calculate them. The nearest is in space group Ibam, and is estimated to lie about 95 meV per atom higher.", "The relaxed crystal is itself among the listed phases, one from Alexandria.", "Occupations of the d shells' natural orbitals, out of 1 for each spin, with U = 2.5 eV on Fe: Fe, majority 1.00 × 4, 0.99 and minority 0.99, 0.09, 0.06, 0.03 × 2.", "The electrons with a U may settle in several states, and this is the lowest that a search found in this cell."]}, "run_times": {"relaxation_and_ground_state": ["The learned potential PET-OMat, first guess at the structure, which DFT may not use (6 atoms): 7 s on 4 vCPUs (AMD EPYC).", "r²SCAN+U single point, 16 runs: from 4 s (6 atoms, 128 k-points, spin-polarised) to 17 s (24 atoms, 32 k-points, spin-polarised, light settings) on 4 vCPUs, summing to 2.6 min.", "r²SCAN+U search for the lowest filling of the orbitals, 2 runs (45 k-points, spin-polarised, light settings): 8 s (12 atoms) and 16 s (6 atoms) on 4 vCPUs.", "r²SCAN+U relaxation (6 atoms, 128 k-points, spin-polarised, 5 steps): 8 s on 4 vCPUs (Intel Xeon 6975P-C).", "r²SCAN+U single point with band energies, 2 runs (12 atoms, 256 k-points, spin-polarised): 16 s (bands at 8 k-points) and 32 s (bands at 102 k-points) on 4 vCPUs (Intel Xeon 6975P-C).", "Together these used 16 vCPU-minutes."]}}